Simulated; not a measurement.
{"film": "amorphous In–Zn oxide (In:Zn = 1:3)", "defect": "an oxygen vacancy", "method": "Plane-wave PAW DFT in VASP 6.6.1, with the potentials In_d, Ga_d_GW, Zn, O and H, at 450 eV, in a periodic amorphous cell of about 72 metal atoms, made self-consistent at the one k-point (¼, ¼, ¼). Each run begins with a rough one in PBEsol, which in a charged cell gives a BRMIX warning, as it starts from neutral atoms. Every run is a single point at a structure that r²SCAN relaxed in our DFT code, in a cell that a learned potential had quenched. A defect's structure is a minimum from a search about one site. It needn't be the lowest there, nor its charge the stable one. The cell has one defect for about 100 O, and a uniform background cancels any charge. Its O are matched to the perfect film's by the least movement, which also names any vacant site, and a distance from the defect is from the nearest of that site and its H. The O K edge is the absorption of X-rays by one O's 1s electron, in the dipole approximation, as the mean of three polarisations. The cell is made self-consistent, without spin, with a whole 1s electron or half of one taken from that O and from the cell, in the meta-GGA r²SCAN or LAK. With that density held, the empty levels are found at four special k-points. A line's energy is its level, plus the cost in total energy of the whole hole in the same functional, plus one constant for each method, which puts crystalline ZnO's highest peak at 537.6 eV, the median of seven published spectra, which span 1.1 eV. Lines are Gaussians, 1 eV wide at half height, and there are no vibrations or excitations of a second electron. Everything is for 528 to 548 eV. The edge is where the cross-section first reaches 0.25 Mb, the mean energy is weighted by it, and a peak is a maximum that stands out by 3% of the highest. An initial-state shift is the depth of r²SCAN's 1s level with no hole, less the mean in the perfect cell. For that, the levels of the half of the atoms that lie furthest from the defect are aligned with the perfect cell's. The O is the hydroxyl's, or at a vacancy the one within 4 Å whose level the vacancy changes most, up or down. It's compared with the O at the same site of the perfect film. A film's spectrum would be the mean over all its O. In, Ga and Zn count as bonded to O within 2.65, 2.35 and 2.5 Å, and to H within 2.45, 2.2 and 2.25, and H to O within 1.3.", "film's_making": "The film is modelled by 7 cubic, periodic and stoichiometric cells of 153 atoms, with no surface and no hydrogen of their own. A learned potential cooled each from a melt, at 30 K/ps from 1,900 to 700 K, at no pressure. Most compositions were cooled more slowly, but those like this one then tend to crystallise. 3 more of this film's cells were dropped for beginning to crystallise. r²SCAN relaxed the cells to zero pressure, though a cube keeps a shear stress of about 1 GPa, and aged them: it put a vacancy (neutral, and +2) or a proton at each O, or a hydride beside each metal atom, relaxed, undid that and relaxed again, and kept any form that was over 0.04 eV lower with no O–O or metal–metal bond. A wider search can still find lower ones. A sputtered or ALD film isn't made so, and its structure may differ.", "known_errors": "At three sites in r²SCAN with a whole hole, a 3×3×3 mesh in place of the four k-points changed the cross-section by 1% on average, and moved the edge and peaks by at most 0.1 eV, though a faint peak can come or go. No larger cell was tried, and no second code has repeated a spectrum.", "lab_check": "Six measured peaks of crystalline β-Ga₂O₃, In₂O₃ and Mg(OH)₂ were compared with our nearest ones. On the scale that we had fixed beforehand, from the highest peaks of ZnO and MgO, r²SCAN's with a whole hole were 1.0 eV off on average, or 30% of the peaks' spacing, which misses our bar of 15%. That matched different peaks of MgO, so after seeing the spectra we set the scale here on ZnO alone. On it the miss is 0.5 eV (15%) with a whole hole in either functional, which is no fresh test. Half a hole does as well on the oxides, but gives no separate first peak in the hydroxide. The heights weren't checked, and we found no measured spectrum of a film like these or of a defect.", "series": "O K edges: oxygen vacancies in amorphous In–Zn oxide (In:Zn = 1:3)", "cell": {"name": "cell 7, site 83", "atoms_with_no_defect": "In18 Zn54 O81", "side_Å": 12.42, "film's_density_g/cm³": 6.03}, "charge": "0", "metals_about_the_vacant_site_in_the_perfect_film": "InZn3", "atoms_within_4_Å_of_the_defect_or_described_below,_by_their_numbers_in_this_cell,_xyz_in_Å": "the vacant site: 0.00 0.00 0.00; Zn 55: -0.16 -1.24 -0.78; Zn 33: 1.12 0.74 0.73; In 0: -2.03 0.42 0.51; Zn 66: 0.77 1.08 -2.07; O 138: -2.16 -1.26 -0.80; O 77: 2.05 1.61 -0.74; O 86: 0.34 -0.73 -2.66; Zn 37: 1.78 -2.09 1.11; O 76: -1.73 2.48 0.39; O 135: 0.61 -2.97 -0.27; O 145: 2.44 -0.32 1.86; O 93: -1.73 0.41 2.57; O 103: 1.11 2.06 2.32; O 129: -0.93 1.78 -2.70; O 101: 0.46 -2.34 2.60; Zn 46: -1.45 -0.10 -3.39; Zn 23: -0.74 2.31 2.78; Zn 41: -1.91 2.90 -1.45; Zn 21: -1.00 -1.10 3.51", "about_this_form": ["In r²SCAN this form's highest filled level lies over the conduction edge or within 0.3 eV of it, so in a larger cell the band may take its electrons."], "O": "atom 77", "is": "the most changed O within 4 Å", "neighbours_(and_how_many_O_each_metal_has)": "Zn at 1.92 Å (4 O), Zn at 1.95 Å (3 O), Zn at 1.98 Å (4 O), Zn at 2.05 Å (4 O)", "from_the_defect_Å": 2.71, "in_the_perfect_film": "Zn at 1.91 Å (4 O), Zn at 1.93 Å (4 O), Zn at 1.98 Å (4 O), Zn at 1.99 Å (4 O)", "moved_from_there_Å": 0.11, "initial-state_shift_in_r²SCAN_eV": -0.06, "of_which_the_change_from_the_perfect_film_eV": 0.15, "absorption_in_the_perfect_film": {"cross-section_in_Mb_at_every_0.5_eV_from_528_eV": {"r²SCAN, whole hole": "0.00 0.00 0.00 0.00 0.00 0.01 0.04 0.10 0.18 0.25 0.39 0.65 0.92 1.05 1.06 1.11 0.97 0.78 0.73 0.83 0.90 0.84 0.72 0.60 0.51 0.43 0.41 0.40 0.36 0.32 0.33 0.35 0.37 0.40 0.43 0.44 0.41 0.38 0.38 0.40 0.43", "r²SCAN, half a hole": "0.00 0.00 0.00 0.00 0.02 0.04 0.08 0.14 0.18 0.24 0.37 0.55 0.77 0.91 1.03 1.14 1.14 0.99 0.90 0.97 1.04 1.04 0.97 0.84 0.68 0.60 0.56 0.49 0.43 0.41 0.43 0.44 0.44 0.47 0.52 0.49 0.45 0.44 0.45 0.47 0.48", "LAK, whole hole": "0.00 0.00 0.00 0.00 0.00 0.02 0.05 0.12 0.20 0.29 0.45 0.73 0.94 0.99 1.02 1.07 0.90 0.73 0.69 0.80 0.87 0.81 0.69 0.57 0.47 0.40 0.38 0.38 0.34 0.31 0.31 0.34 0.36 0.40 0.43 0.43 0.40 0.36 0.37 0.39 0.42"}, "peaks_in_eV_(and_Mb)": {"r²SCAN, whole hole": "535.4 (1.11), 538.0 (0.90), 545.3 (0.44)", "r²SCAN, half a hole": "535.7 (1.16), 538.2 (1.05), 545.1 (0.52)", "LAK, whole hole": "535.4 (1.08), 537.9 (0.87), 545.3 (0.44)"}, "edge_eV": {"r²SCAN, whole hole": 532.47, "r²SCAN, half a hole": 532.53, "LAK, whole hole": 532.3}, "mean_energy_eV": {"r²SCAN, whole hole": 538.78, "r²SCAN, half a hole": 539.06, "LAK, whole hole": 538.69}}, "absorption_with_the_defect": {"cross-section_in_Mb_at_every_0.5_eV_from_528_eV": {"r²SCAN, whole hole": "0.00 0.00 0.00 0.00 0.01 0.04 0.09 0.17 0.29 0.36 0.44 0.66 0.89 0.95 0.93 0.92 0.89 0.92 0.92 0.90 0.83 0.76 0.69 0.61 0.51 0.44 0.41 0.36 0.30 0.27 0.29 0.32 0.34 0.36 0.38 0.38 0.36 0.37 0.38 0.40 0.43", "r²SCAN, half a hole": "0.00 0.00 0.00 0.02 0.06 0.09 0.16 0.24 0.30 0.35 0.49 0.69 0.81 0.89 0.94 0.92 0.96 1.05 1.13 1.13 1.04 0.97 0.94 0.82 0.69 0.61 0.52 0.41 0.36 0.36 0.39 0.39 0.39 0.43 0.44 0.40 0.41 0.43 0.44 0.48 0.49", "LAK, whole hole": "0.00 0.00 0.00 0.00 0.02 0.05 0.10 0.19 0.30 0.37 0.47 0.71 0.90 0.89 0.90 0.91 0.87 0.88 0.88 0.86 0.80 0.73 0.66 0.57 0.47 0.41 0.38 0.33 0.28 0.26 0.28 0.31 0.33 0.35 0.38 0.37 0.35 0.36 0.37 0.39 0.43"}, "peaks_in_eV_(and_Mb)": {"r²SCAN, whole hole": "534.4 (0.95), 536.8 (0.93)", "r²SCAN, half a hole": "537.2 (1.14), 544.8 (0.45)", "LAK, whole hole": "534.2 (0.91), 535.3 (0.92), 545.1 (0.38)"}, "edge_eV": {"r²SCAN, whole hole": 531.84, "r²SCAN, half a hole": 531.57, "LAK, whole hole": 531.74}, "mean_energy_eV": {"r²SCAN, whole hole": 538.55, "r²SCAN, half a hole": 538.7, "LAK, whole hole": 538.47}}, "change_from_the_perfect_film_eV": {"edge": {"r²SCAN, whole hole": -0.64, "r²SCAN, half a hole": -0.97, "LAK, whole hole": -0.55}, "mean energy": {"r²SCAN, whole hole": -0.23, "r²SCAN, half a hole": -0.36, "LAK, whole hole": -0.22}}, "run_times": ["r²SCAN ground state, with core levels and field gradients, in VASP, 2 runs (152 to 153 atoms): 355 to 587 s each on 16 vCPUs (AMD EPYC, Intel Xeon).", "r²SCAN single point with a core hole, and its absorption at that density, in VASP, 2 runs (152 to 153 atoms): 1,078 to 1,683 s each on 16 vCPUs (AMD EPYC).", "r²SCAN single point with half a core hole, and its absorption at that density, in VASP, 2 runs (152 to 153 atoms): 1,887 to 2,217 s each on 16 vCPUs (AMD EPYC, Intel Xeon).", "LAK single point with a core hole, and its absorption at that density, in VASP, 2 runs (152 to 153 atoms): 1,081 to 1,318 s each on 16 vCPUs (AMD EPYC, Intel Xeon).", "LAK ground state, with core levels and field gradients, in VASP, 2 runs (152 to 153 atoms): 480 to 665 s each on 16 vCPUs (Intel Xeon)."]}